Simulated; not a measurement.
{"series": "Loss of I from MMe3I as a radical, in the gas", "what_changes": "the central atom, M", "about": "These values are gathered from the members' own records, and the series may have further members that aren't given here. A pair of members is compared in the methods that have both. The methods disagree on it if two put it in opposite orders, each by more than any stated margin, and it's otherwise too close to tell if one is within that margin. Signs are counted likewise. A percentage is null where the mean size is within the margin. Agreement between methods doesn't show that they're right.", "quantities": [{"quantity": "the reaction's enthalpy at 298 K, in kJ/mol", "methods_and_checks": ["Single points, in Gaussian bases, on PBE0-D3(BJ) structures, with shared vibrational and spin–orbit terms. CCSD(T) is in a triple-zeta basis, with MP2's correction to quadruple zeta. A member may never have been made. The check that follows covers only the members that are marked as within it. On 36 measured main-group bond enthalpies (nearly all to H, halogens or alkyls, and none of them to Ga or In), ωB97M-V is off by a mean of 10 kJ/mol (3.1%), and passes the marks that were set beforehand."], "members": [{"member": "SiMe3I", "note": "It's within the check.", "ωB97M-V": 338.3, "PBE0-D3(BJ)": 333.5, "r²SCAN-D4": 326.7, "ωB97M(2)": 345.3, "CCSD(T)": 339.7}, {"member": "GeMe3I", "note": "It's within the check.", "ωB97M-V": 296.1, "PBE0-D3(BJ)": 305.9, "r²SCAN-D4": 299.1, "ωB97M(2)": 311.8, "CCSD(T)": 309.6}, {"member": "SnMe3I", "note": "It's within the check.", "ωB97M-V": 285.9, "PBE0-D3(BJ)": 295.0, "r²SCAN-D4": 287.9, "ωB97M(2)": 300.2, "CCSD(T)": 297.1}], "agreement": {"margin": 4.0, "all methods": {"on_each_member's_sign": {"agree": 3, "disagree": 0}, "on_each_pair's_order": {"agree": 3, "disagree": 0}}, "PBE0-D3(BJ) against ωB97M-V": {"on_each_member's_sign": {"agree": 3, "disagree": 0}, "on_each_pair's_order": {"agree": 3, "disagree": 0}, "mean_difference": 4.7, "mean_absolute_difference_as_percent_of_the_mean_size": 2.6, "mean_absolute_difference_in_changes_between_members_as_percent_of_their_mean_size": 27.9}, "r²SCAN-D4 against ωB97M-V": {"on_each_member's_sign": {"agree": 3, "disagree": 0}, "on_each_pair's_order": {"agree": 3, "disagree": 0}, "mean_difference": -2.2, "mean_absolute_difference_as_percent_of_the_mean_size": 1.8, "mean_absolute_difference_in_changes_between_members_as_percent_of_their_mean_size": 27.9}, "ωB97M(2) against ωB97M-V": {"on_each_member's_sign": {"agree": 3, "disagree": 0}, "on_each_pair's_order": {"agree": 3, "disagree": 0}, "mean_difference": 12.3, "mean_absolute_difference_as_percent_of_the_mean_size": 4.0, "mean_absolute_difference_in_changes_between_members_as_percent_of_their_mean_size": 16.6}, "CCSD(T) against ωB97M-V": {"on_each_member's_sign": {"agree": 3, "disagree": 0}, "on_each_pair's_order": {"agree": 3, "disagree": 0}, "mean_difference": 8.7, "mean_absolute_difference_as_percent_of_the_mean_size": 2.8, "mean_absolute_difference_in_changes_between_members_as_percent_of_their_mean_size": 23.1}}}, {"quantity": "the length of the bond that breaks, in Å", "methods_and_checks": ["Relaxed in PBE0-D3(BJ), in the DFT code. On 33 measured gas-phase bond lengths, PBE0-D3(BJ) is off by a mean of 0.009 Å (0.5%), and passes the marks that were set beforehand."], "members": [{"member": "SiMe3I", "PBE0-D3(BJ)": 2.475}, {"member": "GeMe3I", "PBE0-D3(BJ)": 2.548}, {"member": "SnMe3I", "PBE0-D3(BJ)": 2.715}]}]}